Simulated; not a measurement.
{"formula": "BaCa2Te3", "space_group": "P-3m1", "property": "large polarons", "method": {"name": "r²SCAN+rVV10, by Fröhlich's model and Feynman's solution of it, from the band masses, the Born charges and the vibrations at Γ, with the response to a field in r²SCAN", "program": "dft", "known_error": "In our tests on six simple semiconductors and halides, the electrons' coupling lay within 20% of the value that follows from measurements in five (listed by Devreese, arXiv:cond-mat/0004497) and was half of it in CuCl (whose measured phonon we took from memory), and holes, edges of d or f bands and compounds of Pb, Bi or Po weren't tested."}, "notes": ["Spin–orbit coupling is left out. Where an edge is made of the levels of Te, other than s levels, it can change that carrier's mass severalfold, and the other values change with the mass.", "Masses are in electron masses, at the polar phonons' energy from each band edge, and α is the Fröhlich coupling. The model leaves out short-range forces, which can trap a carrier whatever its α.", "The remaining notes are on the crystal's structure and ground state.", "The gap in r²SCAN+rVV10 is typically 20 to 30% too narrow, by our tests.", "With spin–orbit coupling a gap in r²SCAN+rVV10 is usually too narrow, so it needn't be nearer the real one than the gap without."], "values": {"electron_frohlich_coupling": 1.31, "electron_polaron_binding_meV": 31, "electron_polaron_mass_m_e": 0.48, "hole_frohlich_coupling": 1.34, "hole_polaron_binding_meV": 32, "hole_polaron_mass_m_e": 0.53, "mean_longitudinal_polar_phonon_meV": 23}, "structure": {"cell": {"a": 4.638, "c": 11.419}, "sites": [["Ba", "1a", 0, 0, 0], ["Ca", "2d", "1/3", "2/3", 0.3439], ["Te", "1b", 0, 0, 0.5], ["Te", "2d", "1/3", "2/3", 0.8104]], "relaxed_in": "r²SCAN+rVV10", "starting_structure": "a calculated one from the Alexandria database"}, "ground_state": {"method": "r²SCAN+rVV10", "program": "dft", "energy_above_hull_meV_per_atom": 25, "magnetic_order": "none"}, "notes_on_the_results": {"notes": ["ε∞ is 5.83 and ε₀ is 11.4, and 1/ε∞ − 1/ε₀, as a mean over directions, is 0.0839. The longitudinal polar modes that screen most lie between 17 and 26 meV.", "Electrons, at M: the conductivity mass is 0.37, and α uses ⟨√m⟩² = 0.41. Summed over the polar modes, α is 1.31, and with a mean phonon of 23 meV the length √(ħ/2mω) is 19.9 Å. The polaron is bound by 31.0 meV, and its mass is 0.48. With the band's anisotropy, the coupling is taken to add to the polaron's mass as α = 1.49 would in a round band. By direction and band, the masses run from about 0.27 to 1.3 or more, so one mass stands for them only roughly.", "Holes, at Γ: the conductivity mass is 0.40, and α uses ⟨√m⟩² = 0.43. Summed over the polar modes, α is 1.34, and with a mean phonon of 23 meV the length √(ħ/2mω) is 19.5 Å. The polaron is bound by 31.7 meV, and its mass is 0.53. With the band's anisotropy, the coupling is taken to add to the polaron's mass as α = 1.48 would in a round band."]}, "run_times": {"this_property": ["r²SCAN+rVV10 finite-difference Γ-point phonons with their ground state (6 atoms, 72 k-points): 20 s on 16 vCPUs (AMD EPYC).", "r²SCAN DFPT permittivity and Born charges with their ground state (6 atoms, 72 k-points, further k-points of its own for the field's response): 84 s on 4 vCPUs (Intel Xeon).", "r²SCAN+rVV10 single point with band energies, 2 runs (6 atoms, 50 k-points): 10 s (bands at 56 k-points) and 14 s (bands at 98 k-points) on 4 vCPUs.", "Together these used 13 vCPU-minutes."]}}